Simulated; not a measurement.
{"formula": "C6H14ClGdN10O7", "space_group": "P-1", "property": "Bader charges", "method": {"name": "r²SCAN+rVV10, with Bader's analysis of the density", "program": "our DFT code", "known_error": "In our tests on over 100 crystals, our DFT code's and VASP's mean charges of an element differed by 0.01 e in the median, and by about 0.3 e at most, in perchlorates, where our DFT code's match a calculation with all the electrons."}, "notes": ["Sites are numbered by element in the order of the structure's list, and are given only where an element's atoms differ by 0.05 e or more.", "A Bader charge is not an oxidation state: in a salt it's usually smaller, and in an alloy it also counts how the atoms share the space.", "Our own script averages the atoms' charges, and gives any maximum of the density on a bond between two like atoms of a non-metal or metalloid to those atoms.", "The remaining notes are on the crystal's structure and ground state.", "The gap in r²SCAN+rVV10 is typically 20 to 30% too narrow, by our tests.", "r²SCAN+rVV10 can choose the wrong magnetic order, or give one to a crystal that really has none."], "caution": "The crystal's structure or ground state is in some doubt; see the notes after the results.", "values": {"mean_charges_e": {"Gd": 2.31, "C": 1.25, "O": -1.27, "N": -0.63, "H": 0.44, "Cl": -0.76}, "charges_of_unlike_sites_e": {"C1": 1.75, "C2": 0.35, "C3": 1.78, "C4": 1.64, "C5": 0.32, "C6": 1.67, "O1": -1.31, "O2": -1.25, "O3": -1.29, "O4": -1.27, "O5": -1.29, "O6": -1.26, "O7": -1.24, "N1": -0.08, "N2": -1.27, "N3": -0.88, "N4": -0.79, "N5": -0.09, "N6": -0.16, "N7": -0.89, "N8": -0.08, "N9": -0.73, "N10": -1.28, "H1": 0.11, "H2": 0.61, "H3": 0.61, "H4": 0.12, "H5": 0.49, "H6": 0.47, "H7": 0.63, "H8": 0.61, "H9": 0.1, "H10": 0.47, "H11": 0.14, "H12": 0.64, "H13": 0.62, "H14": 0.47}, "mean_basin_volumes_Å3": {"Gd": 13.8, "C": 6.0, "O": 16.0, "N": 13.3, "H": 3.4, "Cl": 33.0}}, "structure": {"cell": {"a": 9.019, "b": 10.056, "c": 9.894, "alpha": 61.14, "beta": 76.87, "gamma": 86.73}, "sites": [["Gd", "2i", 0.151, 0.1152, 0.0328], ["C", "2i", 0.0899, 0.2285, 0.7217], ["C", "2i", 0.1067, 0.2723, 0.5486], ["C", "2i", 0.2248, 0.8321, 0.9331], ["C", "2i", 0.2456, 0.5156, 0.9034], ["C", "2i", 0.358, 0.7413, 0.9049], ["C", "2i", 0.3653, 0.4097, 0.4237], ["O", "2i", 0.0094, 0.1093, 0.826], ["O", "2i", 0.0601, 0.099, 0.2906], ["O", "2i", 0.093, 0.7844, 0.9492], ["O", "2i", 0.1618, 0.3059, 0.7566], ["O", "2i", 0.2621, 0.9501, 0.9337], ["O", "2i", 0.3166, 0.9449, 0.2073], ["O", "2i", 0.4156, 0.1924, 0.8993], ["N", "2i", 0.1649, 0.5457, 0.3851], ["N", "2i", 0.2134, 0.585, 0.7588], ["N", "2i", 0.2118, 0.4027, 0.447], ["N", "2i", 0.2262, 0.3677, 0.0079], ["N", "2i", 0.2848, 0.349, 0.1303], ["N", "2i", 0.2862, 0.6337, 0.3266], ["N", "2i", 0.3143, 0.5838, 0.9633], ["N", "2i", 0.336, 0.4761, 0.1063], ["N", "2i", 0.4134, 0.5559, 0.348], ["N", "2i", 0.4504, 0.2889, 0.4726], ["H", "2i", -0.0035, 0.2978, 0.5174], ["H", "2i", 0.0475, 0.9215, 0.6543], ["H", "2i", 0.1222, 0.0632, 0.3693], ["H", "2i", 0.1492, 0.1762, 0.5316], ["H", "2i", 0.1584, 0.5162, 0.7351], ["H", "2i", 0.1843, 0.6944, 0.7164], ["H", "2i", 0.2947, 0.835, 0.247], ["H", "2i", 0.3206, 0.9523, 0.3015], ["H", "2i", 0.4076, 0.7952, 0.7774], ["H", "2i", 0.4086, 0.1876, 0.4934], ["H", "2i", 0.445, 0.7448, 0.9636], ["H", "2i", 0.4501, 0.291, 0.8037], ["H", "2i", 0.4709, 0.1162, 0.8781], ["H", "2i", 0.4357, 0.6888, 0.5715], ["Cl", "2i", 0.2791, 0.9603, 0.522]], "relaxed_in": "r²SCAN+rVV10", "starting_structure": "a measured one from the Crystallography Open Database"}, "ground_state": {"method": "r²SCAN+rVV10", "program": "our DFT code", "energy_above_hull_meV_per_atom": 186, "magnetic_order": "ferromagnetic", "kind_of_order_is_decided_in_this_method": false}, "notes_on_the_results": {"notes": ["The remaining notes are on the crystal's structure and ground state.", "Its volume ends 6% smaller than in the measured structure from which it began. The calculation leaves out thermal and zero-point expansion.", "The magnetic order is undecided, since the lowest states are too close to rank with confidence.", "The gap depends on the order: in r²SCAN+rVV10 and on the same k-points, another state, with opposed spins and no net moment, has a gap that is 0.05 eV wider."]}, "run_times": {"this_property": ["Our DFT code, r²SCAN+rVV10 single point with Bader charges (78 atoms, 60 k-points, spin-polarised): 3.2 min on 16 vCPUs (AMD EPYC)."]}}